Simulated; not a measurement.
{"formula": "C4H6O6Zn", "space_group": "P2_1/c", "property": "Seebeck coefficient against doping and temperature", "of": {"carriers": "holes"}, "method": {"name": "Boltzmann equation at a constant relaxation time, on r²SCAN's bands with spin–orbit coupling and without rVV10", "program": "The DFT code and BoltzTraP2 26.3.1", "known_error": "In our only tests with gaps over 1 eV in r²SCAN, on three oxides and TiCoSb, whose gaps reach 2.2 eV, it fell short of all 14 measured coefficients, typically by a third. Our checks add no k-points between the lines that a note describes, so a value can occasionally be off by several times what they show, above all where many bands cross near an edge, as in a supercell."}, "notes": ["Each mass is that of one parabolic band with as many holes and the same conductivity or Seebeck coefficient.", "While one sign of carrier conducts, the coefficient depends on how the relaxation time changes with energy, and not on its length. The second set of values has scattering in proportion to the density of states, which in doped crystals missed measurements by more, nearly always falling short, and sometimes had the wrong sign.", "Doping only moves the Fermi level in the static crystal's bands, which is crude at 10²¹ per cm³. Phonon drag and polarons are left out, and whether the crystal can be so doped or so heated isn't calculated.", "The remaining notes are on the crystal's structure and ground state.", "The gap in r²SCAN+rVV10 is typically 20 to 30% too narrow, by our tests."], "caution": "Some of these results are doubtful; see the notes after them.", "structure": {"cell": {"a": 3.319, "b": 10.155, "c": 8.812, "beta": 95.94}, "sites": [["Zn", "2a", 0, 0, 0], ["H", "4e", 0.1684, 0.1308, 0.5645], ["H", "4e", 0.4478, 0.2084, 0.9231], ["H", "4e", 0.5248, 0.6773, 0.3923], ["C", "4e", 0.0854, 0.0558, 0.4794], ["C", "4e", 0.1627, 0.0804, 0.3191], ["O", "4e", 0.0524, 0.5084, 0.7234], ["O", "4e", 0.335, 0.1869, 0.288], ["O", "4e", 0.502, 0.1396, 0.0051]], "relaxed_in": "r²SCAN+rVV10", "starting_structure": "a measured one from the Crystallography Open Database"}, "values": {"net_doping_per_cm3": [1e+18, 1e+19, 1e+20, 1e+21], "seebeck_coefficient_microvolt_per_K": {"300 K": [814, 615, 417, 217], "600 K": [849, 651, 452, 252], "900 K": [864, 665, 467, 266]}, "seebeck_coefficient_with_scattering_by_density_of_states_microvolt_per_K": {"300 K": [800, 602, 404, 213], "600 K": [875, 676, 478, 281], "900 K": [905, 706, 508, 309]}, "seebeck_coefficient_by_axis_microvolt_per_K": {"best conducting": {"300 K": [803, 605, 406, 209], "600 K": [845, 647, 448, 248], "900 K": [863, 664, 466, 266]}, "second": {"300 K": [834, 635, 436, 231], "600 K": [856, 658, 459, 257], "900 K": [865, 666, 468, 265]}, "third": {"300 K": [751, 553, 355, 164], "600 K": [819, 621, 422, null], "900 K": [null, null, null, null]}}, "conductivity_over_relaxation_time_1e18_per_ohm_m_s": {"300 K": [0.0059, 0.059, 0.59, 5.9], "600 K": [0.005, 0.05, 0.5, 4.9], "900 K": [0.0043, 0.043, 0.43, 4.2]}, "conductivity_over_relaxation_time_by_axis_1e18_per_ohm_m_s": {"best conducting": {"300 K": [0.01, 0.1, 1.0, 10], "600 K": [0.0084, 0.084, 0.84, 8.1], "900 K": [0.0071, 0.071, 0.71, 6.9]}, "second": {"300 K": [0.0069, 0.069, 0.7, 7.2], "600 K": [0.0065, 0.065, 0.65, 6.4], "900 K": [0.0057, 0.057, 0.57, 5.5]}, "third": {"300 K": [0.00045, 0.0045, 0.044, 0.37], "600 K": [0.00026, 0.0026, 0.026, null], "900 K": [null, null, null, null]}}, "fermi_level_below_the_valence_band_top_eV": {"300 K": [-0.18, -0.12, -0.06, 0.0], "600 K": [-0.41, -0.3, -0.18, -0.05], "900 K": [-0.66, -0.48, -0.3, -0.11]}, "conductivity_mass_in_electron_masses": {"300 K": [4.7, 4.7, 4.7, 4.8], "600 K": [5.6, 5.6, 5.6, 5.7], "900 K": [6.5, 6.5, 6.5, 6.7]}, "seebeck_mass_in_electron_masses": {"300 K": [12, 12, 12, 11], "600 K": [7.9, 7.9, 7.8, 7.4], "900 K": [5.9, 5.9, 5.8, 5.6]}, "highest_power_factor_over_relaxation_time_1e10_W_per_m_K2_s": {"300 K": 28, "600 K": 31, "900 K": 30}, "doping_at_that_power_factor_per_cm3": {"300 K": 1e+21, "600 K": 1e+21, "900 K": 1e+21}, "seebeck_coefficient_at_that_power_factor_microvolt_per_K": {"300 K": 217, "600 K": 252, "900 K": 266}, "gap_of_these_bands_eV": 3.21}, "ground_state": {"method": "r²SCAN+rVV10", "program": "dft", "energy_above_hull_meV_per_atom": 121, "magnetic_order": "none"}, "notes_on_the_results": {"notes": ["The bands have a gap of 3.21 eV, against a gap of 3.21 eV without spin–orbit coupling.", "Within 0.3 eV of their top, the valence bands have maxima at the zone-boundary point k = (0.5, 0, −0.5) (one valley, shared by 2 bands), at the zone-boundary point k = (0, 0.5, 0.5) (one valley, shared by 2 bands, 0.02 eV lower) and at the zone-boundary point k = (0, 0, 0.5) (one valley, shared by 2 bands, 0.10 eV lower). Here k is in the reciprocal axes of the conventional cell. Valleys with a barrier of under 15 meV between them count as one. Where two bands cross, the interpolation can make the crossing look like a valley.", "The sums count the calculated bands' states within 1.2 eV of the band edges, with BoltzTraP2's limit on the Fermi function's argument (fd._FD_XMAX) set to 60. For the second set, our script finds the mean squared velocity at each energy in bins of 0.005 meV, on up to eight randomly shifted k-meshes.", "BoltzTraP2 interpolated the bands from 434 k-points that symmetry leaves distinct, and misses further points near the edges by about 1 meV. The crystal's lattice planes lie up to 10.2 Å apart, so each k-point near a band edge was put on a line of 12 across the zone, at right angles to those planes. As a check, the sums were repeated with lines of half as many, and with a Fourier series that is smoother from one line to the next, each time with other random shifts. That changes the given tables of Seebeck coefficients and conductivities by 5% or less, with a coefficient's size taken as at least 86 μV/K and at most 500. Any that it changes by over 5%, or doesn't give, is null, as is an axis's coefficient wherever its conductivity is. So is any mass or power factor that rests on one, or itself changes by over 10%, or whose best doping isn't settled.", "The values without an axis are for grains of all orientations side by side. In so low a symmetry the axes are the conductivity's principal ones, which are found anew at each doping and temperature. It can conduct under 5% as well along the third as it does at best, so the coefficient there is of little use.", "The highest power factor is sought among the dopings of 10¹⁷ to 10²¹ per cm³ that give the coefficient the carriers' own sign, and leave the Fermi level within 0.5 eV of the gap. At 300, 600 and 900 K it is still rising at one of those limits."]}, "run_times": {"this_property": ["r²SCAN single point (34 atoms, 40 k-points): 14 s on 4 vCPUs (AMD EPYC).", "r²SCAN single point (34 atoms, 132 k-points): 10 s on 16 vCPUs (AMD EPYC).", "r²SCAN single point with band energies, 3 runs (34 atoms, 40 k-points): from 9 s (bands at 46 k-points) to 12 s (bands at 30 k-points) on 16 vCPUs (AMD EPYC), summing to 31 s.", "r²SCAN+SOC single point with band energies, 2 runs (34 atoms, 40 k-points): 25 s (bands at 46 k-points) and 79 s (bands at 166 k-points) on 16 vCPUs (AMD EPYC).", "r²SCAN+SOC single point with band energies, 2 runs (34 atoms, 40 k-points, bands at 132 k-points): 1.9 to 2.1 min each on 16 vCPUs (Intel Xeon).", "BoltzTraP2, band interpolation and Boltzmann transport, 3 runs (34 atoms, 16 bands): from 25 s (221 irreducible k-points) to 32 s (434 irreducible k-points) on 4 vCPUs (AMD EPYC), summing to 88 s.", "BoltzTraP2, band interpolation and search for valleys (34 atoms, 16 bands, 176 irreducible k-points): 3 s on 4 vCPUs (Intel Xeon).", "Together these used 1.8 vCPU-hours."]}}